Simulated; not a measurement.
{"series": "A free film of polar orthorhombic (Pca2₁) Hf0.5Zr0.5O2 with (001) faces, 6 layers of cations thick, at its crystal's own lattice, with n × (H2O taken up) on each face of the cell, with 1 × (H⁺ taken off on the polarisation's positive face and H⁺ added on its negative one) in the cell", "what_changes": "the number n", "about": "These values are gathered from the members' own records, and the series may have further members that aren't given here. A pair of members is compared in the methods that have both. The methods disagree on it if two put it in opposite orders, each by more than any stated margin, and it's otherwise too close to tell if one is within that margin. Signs are counted likewise. A percentage is null where the mean size is within the margin. Agreement between methods doesn't show that they're right.", "quantities": [{"quantity": "the mean surface energy of its two faces, against free H2O at 0 K, in J/m²", "methods_and_checks": ["Single points, in VASP unless another code is named, on r²SCAN+rVV10 structures that the learned potential PET-MAD searched, at 0 K with static nuclei. One-shot HSE06 is HSE06's energy and levels on r²SCAN+rVV10's orbitals, without self-consistency. It hasn't been checked against measurements. A search with twice the effort, from another seed, found a lower form, by over 0.02 J/m², in 3 of 34 films with an ending or moved ions that keep their phase. The largest gain was 0.09 J/m², or 8% of their mean surface energy. The records give the forms so found, but a film with no such start may have missed as much."], "members": [{"member": "n = 1", "r²SCAN+rVV10": 0.863, "r²SCAN": 0.718, "PBEsol": 0.656, "LDA": 0.634, "one-shot HSE06": 0.701, "HSE06": 0.695}, {"member": "n = 2", "r²SCAN+rVV10": -0.192, "r²SCAN": -0.231, "PBEsol": -0.294, "LDA": -0.62, "one-shot HSE06": -0.102, "HSE06": -0.107}, {"member": "n = 3", "note": "Some of its molecules are on no cation, and its levels depend on how those are turned, so they aren't compared.", "r²SCAN+rVV10": -0.58, "r²SCAN": -0.562, "PBEsol": -0.655, "LDA": -1.128, "one-shot HSE06": -0.373, "HSE06": -0.381}, {"member": "n = 4", "note": "Some of its molecules are on no cation, and its levels depend on how those are turned, so they aren't compared.", "r²SCAN+rVV10": -1.071, "r²SCAN": -0.985, "PBEsol": -1.117, "LDA": -1.777, "one-shot HSE06": -0.718, "HSE06": -0.731}], "agreement": {"margin": 0.02, "all methods": {"on_each_member's_sign": {"agree": 4, "disagree": 0}, "on_each_pair's_order": {"agree": 6, "disagree": 0}}, "r²SCAN against r²SCAN+rVV10": {"on_each_member's_sign": {"agree": 4, "disagree": 0}, "on_each_pair's_order": {"agree": 6, "disagree": 0}, "mean_difference": -0.02, "mean_absolute_difference_as_percent_of_the_mean_size": 10.6, "mean_absolute_difference_in_changes_between_members_as_percent_of_their_mean_size": 12.1}, "PBEsol against r²SCAN+rVV10": {"on_each_member's_sign": {"agree": 4, "disagree": 0}, "on_each_pair's_order": {"agree": 6, "disagree": 0}, "mean_difference": -0.108, "mean_absolute_difference_as_percent_of_the_mean_size": 15.9, "mean_absolute_difference_in_changes_between_members_as_percent_of_their_mean_size": 8.2}, "LDA against r²SCAN+rVV10": {"on_each_member's_sign": {"agree": 4, "disagree": 0}, "on_each_pair's_order": {"agree": 6, "disagree": 0}, "mean_difference": -0.478, "mean_absolute_difference_as_percent_of_the_mean_size": 70.6, "mean_absolute_difference_in_changes_between_members_as_percent_of_their_mean_size": 25.1}, "one-shot HSE06 against r²SCAN+rVV10": {"on_each_member's_sign": {"agree": 4, "disagree": 0}, "on_each_pair's_order": {"agree": 6, "disagree": 0}, "mean_difference": 0.122, "mean_absolute_difference_as_percent_of_the_mean_size": 30.0, "mean_absolute_difference_in_changes_between_members_as_percent_of_their_mean_size": 26.8}, "HSE06 against r²SCAN+rVV10": {"on_each_member's_sign": {"agree": 4, "disagree": 0}, "on_each_pair's_order": {"agree": 6, "disagree": 0}, "mean_difference": 0.114, "mean_absolute_difference_as_percent_of_the_mean_size": 29.3, "mean_absolute_difference_in_changes_between_members_as_percent_of_their_mean_size": 26.5}}}, {"quantity": "the film's energy over the compound's usual crystal, against free H2O at 0 K, in meV per cation", "methods_and_checks": ["Single points, in VASP unless another code is named, on r²SCAN+rVV10 structures that the learned potential PET-MAD searched, at 0 K with static nuclei. One-shot HSE06 is HSE06's energy and levels on r²SCAN+rVV10's orbitals, without self-consistency. It hasn't been checked against measurements. A search with twice the effort, from another seed, found a lower form, by over 0.02 J/m², in 3 of 34 films with an ending or moved ions that keep their phase. The largest gain was 0.09 J/m², or 8% of their mean surface energy. The records give the forms so found, but a film with no such start may have missed as much."], "members": [{"member": "n = 1", "r²SCAN+rVV10": 276.6, "r²SCAN": 252.7, "PBEsol": 236.2, "LDA": 218.2, "one-shot HSE06": 259.5, "HSE06": 258.5}, {"member": "n = 2", "r²SCAN+rVV10": -13.6, "r²SCAN": -8.3, "PBEsol": -25.0, "LDA": -126.5, "one-shot HSE06": 38.7, "HSE06": 37.8}, {"member": "n = 3", "note": "Some of its molecules are on no cation, and its levels depend on how those are turned, so they aren't compared.", "r²SCAN+rVV10": -120.1, "r²SCAN": -99.2, "PBEsol": -124.4, "LDA": -266.5, "one-shot HSE06": -35.9, "HSE06": -37.7}, {"member": "n = 4", "note": "Some of its molecules are on no cation, and its levels depend on how those are turned, so they aren't compared.", "r²SCAN+rVV10": -255.4, "r²SCAN": -215.6, "PBEsol": -251.6, "LDA": -444.9, "one-shot HSE06": -130.7, "HSE06": -133.9}], "agreement": {"margin": 3.0, "all methods": {"on_each_member's_sign": {"agree": 3, "disagree": 1}, "on_each_pair's_order": {"agree": 6, "disagree": 0}}, "r²SCAN against r²SCAN+rVV10": {"on_each_member's_sign": {"agree": 4, "disagree": 0}, "on_each_pair's_order": {"agree": 6, "disagree": 0}, "mean_difference": 10.5, "mean_absolute_difference_as_percent_of_the_mean_size": 13.5, "mean_absolute_difference_in_changes_between_members_as_percent_of_their_mean_size": 12.1}, "PBEsol against r²SCAN+rVV10": {"on_each_member's_sign": {"agree": 4, "disagree": 0}, "on_each_pair's_order": {"agree": 6, "disagree": 0}, "mean_difference": -13.1, "mean_absolute_difference_as_percent_of_the_mean_size": 9.0, "mean_absolute_difference_in_changes_between_members_as_percent_of_their_mean_size": 8.2}, "LDA against r²SCAN+rVV10": {"on_each_member's_sign": {"agree": 4, "disagree": 0}, "on_each_pair's_order": {"agree": 6, "disagree": 0}, "mean_difference": -127.0, "mean_absolute_difference_as_percent_of_the_mean_size": 76.2, "mean_absolute_difference_in_changes_between_members_as_percent_of_their_mean_size": 25.1}, "one-shot HSE06 against r²SCAN+rVV10": {"on_each_member's_sign": {"agree": 3, "disagree": 1}, "on_each_pair's_order": {"agree": 6, "disagree": 0}, "mean_difference": 61.0, "mean_absolute_difference_as_percent_of_the_mean_size": 41.8, "mean_absolute_difference_in_changes_between_members_as_percent_of_their_mean_size": 26.9}, "HSE06 against r²SCAN+rVV10": {"on_each_member's_sign": {"agree": 3, "disagree": 1}, "on_each_pair's_order": {"agree": 6, "disagree": 0}, "mean_difference": 59.3, "mean_absolute_difference_as_percent_of_the_mean_size": 41.1, "mean_absolute_difference_in_changes_between_members_as_percent_of_their_mean_size": 26.4}}}, {"quantity": "the film's gap, in eV", "methods_and_checks": ["Single points, in VASP unless another code is named, on r²SCAN+rVV10 structures that the learned potential PET-MAD searched, at 0 K with static nuclei. One-shot HSE06 is HSE06's energy and levels on r²SCAN+rVV10's orbitals, without self-consistency. The crystals' ionisation energies in HSE06, one-shot or self-consistent, against 9 from photoemission on oxides and GaN: 7% off on average (our mark is 10%), and 3 are too large in size; the changes between them are 71% off (mark 50%), and 24 of 27 go the right way. This missed our marks. A search with twice the effort, from another seed, found a lower form, by over 0.02 J/m², in 3 of 34 films with an ending or moved ions that keep their phase. The largest gain was 0.09 J/m², or 8% of their mean surface energy. The records give the forms so found, but a film with no such start may have missed as much. With hydrogen on the faces, the levels depend on which of several nearly tied arrangements is lowest. In 33 of our first 94 watered films with several forms, those within 0.1 eV of each other differed by over 0.5 eV in the vacuum's step, and by up to 1.9 eV, or 30% of an ionisation energy. One-shot gaps are wider than self-consistent ones by 10% in TiO2, 32% in CeO2, and within 5% of them in our other compounds that had both."], "members": [{"member": "n = 1", "r²SCAN+rVV10": 4.22, "one-shot HSE06": 5.47, "HSE06": 5.42}, {"member": "n = 2", "r²SCAN+rVV10": 4.5, "one-shot HSE06": 5.75, "HSE06": 5.4}, {"member": "n = 3", "note": "Some of its molecules are on no cation, and its levels depend on how those are turned, so they aren't compared."}, {"member": "n = 4", "note": "Some of its molecules are on no cation, and its levels depend on how those are turned, so they aren't compared."}], "agreement": {"margin": 0.05, "all methods": {"on_each_member's_sign": {"agree": 2, "disagree": 0}, "on_each_pair's_order": {"agree": 0, "disagree": 0, "too_close_to_tell": 1}}, "one-shot HSE06 against r²SCAN+rVV10": {"on_each_member's_sign": {"agree": 2, "disagree": 0}, "on_each_pair's_order": {"agree": 1, "disagree": 0}, "mean_difference": 1.25, "mean_absolute_difference_as_percent_of_the_mean_size": 28.7, "mean_absolute_difference_in_changes_between_members_as_percent_of_their_mean_size": 0.0}, "HSE06 against r²SCAN+rVV10": {"on_each_member's_sign": {"agree": 2, "disagree": 0}, "on_each_pair's_order": {"agree": 0, "disagree": 0, "too_close_to_tell": 1}, "mean_difference": 1.05, "mean_absolute_difference_as_percent_of_the_mean_size": 24.1, "mean_absolute_difference_in_changes_between_members_as_percent_of_their_mean_size": 107.1}}}, {"quantity": "the crystal's ionisation energy through the film's faces, as their mean, in eV", "methods_and_checks": ["Single points, in VASP unless another code is named, on r²SCAN+rVV10 structures that the learned potential PET-MAD searched, at 0 K with static nuclei. One-shot HSE06 is HSE06's energy and levels on r²SCAN+rVV10's orbitals, without self-consistency. The crystals' ionisation energies in HSE06, one-shot or self-consistent, against 9 from photoemission on oxides and GaN: 7% off on average (our mark is 10%), and 3 are too large in size; the changes between them are 71% off (mark 50%), and 24 of 27 go the right way. This missed our marks. A search with twice the effort, from another seed, found a lower form, by over 0.02 J/m², in 3 of 34 films with an ending or moved ions that keep their phase. The largest gain was 0.09 J/m², or 8% of their mean surface energy. The records give the forms so found, but a film with no such start may have missed as much. With hydrogen on the faces, the levels depend on which of several nearly tied arrangements is lowest. In 33 of our first 94 watered films with several forms, those within 0.1 eV of each other differed by over 0.5 eV in the vacuum's step, and by up to 1.9 eV, or 30% of an ionisation energy. One-shot gaps are wider than self-consistent ones by 10% in TiO2, 32% in CeO2, and within 5% of them in our other compounds that had both."], "members": [{"member": "n = 1", "r²SCAN+rVV10": 6.31, "one-shot HSE06": 7.06, "HSE06": 7.03}, {"member": "n = 2", "r²SCAN+rVV10": 5.75, "one-shot HSE06": 6.5, "HSE06": 6.47}, {"member": "n = 3", "note": "Some of its molecules are on no cation, and its levels depend on how those are turned, so they aren't compared."}, {"member": "n = 4", "note": "Some of its molecules are on no cation, and its levels depend on how those are turned, so they aren't compared."}], "agreement": {"margin": 0.05, "all methods": {"on_each_member's_sign": {"agree": 2, "disagree": 0}, "on_each_pair's_order": {"agree": 1, "disagree": 0}}, "one-shot HSE06 against r²SCAN+rVV10": {"on_each_member's_sign": {"agree": 2, "disagree": 0}, "on_each_pair's_order": {"agree": 1, "disagree": 0}, "mean_difference": 0.75, "mean_absolute_difference_as_percent_of_the_mean_size": 12.4, "mean_absolute_difference_in_changes_between_members_as_percent_of_their_mean_size": 0.0}, "HSE06 against r²SCAN+rVV10": {"on_each_member's_sign": {"agree": 2, "disagree": 0}, "on_each_pair's_order": {"agree": 1, "disagree": 0}, "mean_difference": 0.72, "mean_absolute_difference_as_percent_of_the_mean_size": 11.9, "mean_absolute_difference_in_changes_between_members_as_percent_of_their_mean_size": 0.0}}}, {"quantity": "the mean surface stress, in N/m", "methods_and_checks": ["Single points, in VASP unless another code is named, on r²SCAN+rVV10 structures that the learned potential PET-MAD searched, at 0 K with static nuclei. One-shot HSE06 is HSE06's energy and levels on r²SCAN+rVV10's orbitals, without self-consistency. It hasn't been checked against measurements. A search with twice the effort, from another seed, found a lower form, by over 0.02 J/m², in 3 of 34 films with an ending or moved ions that keep their phase. The largest gain was 0.09 J/m², or 8% of their mean surface energy. The records give the forms so found, but a film with no such start may have missed as much."], "members": [{"member": "n = 1", "r²SCAN+rVV10": 0.21}, {"member": "n = 2", "r²SCAN+rVV10": -0.61}, {"member": "n = 3", "note": "Some of its molecules are on no cation, and its levels depend on how those are turned, so they aren't compared.", "r²SCAN+rVV10": -0.77}, {"member": "n = 4", "note": "Some of its molecules are on no cation, and its levels depend on how those are turned, so they aren't compared.", "r²SCAN+rVV10": -0.43}]}, {"quantity": "the vacuum's level beside the polarisation's negative face, over that beside its positive one, in eV", "methods_and_checks": ["Single points, in VASP unless another code is named, on r²SCAN+rVV10 structures that the learned potential PET-MAD searched, at 0 K with static nuclei. One-shot HSE06 is HSE06's energy and levels on r²SCAN+rVV10's orbitals, without self-consistency. It hasn't been checked against measurements. A search with twice the effort, from another seed, found a lower form, by over 0.02 J/m², in 3 of 34 films with an ending or moved ions that keep their phase. The largest gain was 0.09 J/m², or 8% of their mean surface energy. The records give the forms so found, but a film with no such start may have missed as much. With hydrogen on the faces, the levels depend on which of several nearly tied arrangements is lowest. In 33 of our first 94 watered films with several forms, those within 0.1 eV of each other differed by over 0.5 eV in the vacuum's step, and by up to 1.9 eV, or 30% of an ionisation energy."], "members": [{"member": "n = 1", "r²SCAN+rVV10": -1.08, "r²SCAN": -1.07, "PBEsol": -1.11, "LDA": -1.16}, {"member": "n = 2", "r²SCAN+rVV10": -0.53, "r²SCAN": -0.53, "PBEsol": -0.48, "LDA": -0.48}], "agreement": {"margin": 0.05, "all methods": {"on_each_member's_sign": {"agree": 2, "disagree": 0}, "on_each_pair's_order": {"agree": 1, "disagree": 0}}, "r²SCAN against r²SCAN+rVV10": {"on_each_member's_sign": {"agree": 2, "disagree": 0}, "on_each_pair's_order": {"agree": 1, "disagree": 0}, "mean_difference": 0.005, "mean_absolute_difference_as_percent_of_the_mean_size": 0.6, "mean_absolute_difference_in_changes_between_members_as_percent_of_their_mean_size": 1.8}, "PBEsol against r²SCAN+rVV10": {"on_each_member's_sign": {"agree": 2, "disagree": 0}, "on_each_pair's_order": {"agree": 1, "disagree": 0}, "mean_difference": 0.01, "mean_absolute_difference_as_percent_of_the_mean_size": 5.0, "mean_absolute_difference_in_changes_between_members_as_percent_of_their_mean_size": 14.5}, "LDA against r²SCAN+rVV10": {"on_each_member's_sign": {"agree": 2, "disagree": 0}, "on_each_pair's_order": {"agree": 1, "disagree": 0}, "mean_difference": -0.015, "mean_absolute_difference_as_percent_of_the_mean_size": 8.1, "mean_absolute_difference_in_changes_between_members_as_percent_of_their_mean_size": 23.6}}}, {"quantity": "the polar shift in the film's middle, as a percentage of the crystal's", "methods_and_checks": ["Single points, in VASP unless another code is named, on r²SCAN+rVV10 structures that the learned potential PET-MAD searched, at 0 K with static nuclei. One-shot HSE06 is HSE06's energy and levels on r²SCAN+rVV10's orbitals, without self-consistency. It hasn't been checked against measurements. A search with twice the effort, from another seed, found a lower form, by over 0.02 J/m², in 3 of 34 films with an ending or moved ions that keep their phase. The largest gain was 0.09 J/m², or 8% of their mean surface energy. The records give the forms so found, but a film with no such start may have missed as much. With hydrogen on the faces, the levels depend on which of several nearly tied arrangements is lowest. In 33 of our first 94 watered films with several forms, those within 0.1 eV of each other differed by over 0.5 eV in the vacuum's step, and by up to 1.9 eV, or 30% of an ionisation energy."], "members": [{"member": "n = 1", "r²SCAN+rVV10": 109.0}, {"member": "n = 2", "r²SCAN+rVV10": 108.0}, {"member": "n = 3", "note": "Some of its molecules are on no cation, and its levels depend on how those are turned, so they aren't compared.", "r²SCAN+rVV10": 109.0}, {"member": "n = 4", "note": "Some of its molecules are on no cation, and its levels depend on how those are turned, so they aren't compared.", "r²SCAN+rVV10": 109.0}]}]}